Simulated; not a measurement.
{"material": "amorphous SiO₂/largely crystalline HfO₂ with an oxide layer of 50% Ba and 50% Mg", "family": "dipole layers between amorphous silica and largely crystalline hafnia", "design": {"dopant": "Ba", "codopant": "Mg", "share": 50}, "added_cations_1e14_per_cm2": {"Ba": 3.63, "Mg": 3.63}, "method": "Learned potentials made this structure. NEP89 quenched the two films, and PET-MAD relaxed them, and then, with every mass set to 25 u, melted the middle of the stack at 5000 K, held it at 3200 K for 4.5 ps, cooled it to 1400 K in 9 ps and then to 100 K, and relaxed it. r²SCAN at 500 eV (PAW, Γ point, dipole correction) then relaxed it for up to 12 steps, towards 0.12 eV/Å. Atoms tagged 0 stayed where the potentials put them, and those tagged 2 moved as one body. The undoped stacks' and crystalline oxides' values were calculated beforehand in the DFT code, with the same PAW files. A threshold shift is the vacuum step of a blank, which is the same stack with a layer of HfO₂, less this stack's.", "check_against_measurements": "This method missed its check: for six elements, differences between mean shifts were 0.32 V off, where 0.25 was allowed and predicting no change gives 0.44. That supports a large change's direction, and not its size. The other quantities are unchecked. No measured shift was compared for Ba.", "limits": "There is no silicon channel, gate metal or fixed charge, and the layer was put at the interface by hand. The potentials have no explicit long-range electrostatics. PET-MAD's energies favour large dipoles more than r²SCAN's do, so it probably exaggerates differences between layers. The slab's free faces can set its gap. The melt's height is fixed by an assumed volume for each oxide, which the added thickness mostly repeats.", "note": "This is one small glass. Its step scatters from glass to glass by 0.6 to 1.2 V, depending on the layer, so only the mean of many is a prediction. A state's shares are as the DFT code divides it among the atoms, and another division would give other shares.", "zero_of_the_shifts": "The blank only adds HfO₂ to HfO₂, which should shift nothing, yet its vacuum step lies 0.26 ± 0.05 V from that of the stack with no layer, for an unknown cause. So the zero of these shifts is unsure by about that much, and those from the blank were mostly more negative than the measured ones.", "threshold_shift_of_all_cells_V": {"mean": -0.983, "standard_error": 0.074, "cells": 128, "mean_from_the_stack_with_no_layer": -0.718}, "r2SCAN": {"vacuum_step_hafnia_less_silica_eV": -0.2, "slab_gap_eV": 3.474, "highest_filled_state_shares": {"O": 0.93, "Si": 0.02, "Hf": 0.03, "Mg": 0.0, "Ba": 0.02}, "lowest_empty_state_shares": {"O": 0.55, "Si": 0.44, "Hf": 0.0, "Mg": 0.0, "Ba": 0.0}, "threshold_shift_V": -0.75, "largest_force_left_eV_per_angstrom": 0.083, "dopants": {"Ba": {"effective_coordination_number": 5.56, "oxygen_bond_angstrom": 2.665, "share_of_its_oxygens_on_Si": 0.6, "share_of_its_oxygens_on_Hf": 0.6}, "Mg": {"effective_coordination_number": 4.07, "oxygen_bond_angstrom": 1.997, "share_of_its_oxygens_on_Si": 0.35, "share_of_its_oxygens_on_Hf": 0.71}}, "Si_O_Si_bridges": 41, "oxygens_on_one_Si": 13, "O_O_bonds": 0}, "structure_from_the_learned_potentials": {"cell_angstrom": [10.5, 10.5, 29.0], "elements": "O O O O Si O O Si O O O Si O O Si O O Si O O O O O O O O O O Si O Si O Si O O Si O Si O O O O Si O Si O O Si O O Si Si Si O O Si O O O O O Si Si O Si Si O Si Si Si O O O O O O O O O O Hf Hf Hf Hf Hf O Hf O O Hf Hf O O O O O O O O Hf O O O Hf Hf O Hf O O Hf Hf O Hf O O Hf O O O O O O Hf O O Hf Hf Hf O O Hf Hf Hf O Hf O O O O O O O O O O Mg O Ba O O Mg O Mg O O Ba Mg O Ba Ba", "tags": "0100001010110000100011001011011001110111011010101010100011111110001101102121212122212111221212222211221212211112222121111221121121112222111112211111111111111111", "positions_angstrom": [[1.927, 1.31, 7.701], [8.153, 9.571, 10.162], [3.949, 4.829, 5.929], [0.362, 1.265, 5.58], [1.901, 1.433, 6.068], [4.692, 8.739, 5.445], [6.195, 6.756, 12.048], [2.369, 4.428, 6.059], [7.496, 1.808, 15.579], [0.579, 6.617, 7.503], [8.524, 5.679, 12.009], [4.758, 6.24, 12.66], [9.398, 4.539, 7.28], [5.057, 4.369, 8.13], [8.849, 8.543, 6.125], [2.846, 0.21, 5.553], [1.654, 10.4, 12.569], [0.757, 1.27, 8.817], [10.086, 7.746, 5.404], [2.122, 8.178, 5.924], [7.538, 9.166, 12.898], [6.56, 4.846, 10.322], [7.41, 8.107, 5.492], [7.438, 3.297, 8.506], [5.236, 2.625, 10.076], [5.612, 6.641, 6.739], [4.949, 8.102, 9.747], [2.575, 8.904, 10.452], [5.364, 5.053, 6.699], [9.862, 3.568, 11.786], [7.938, 3.367, 15.518], [6.166, 9.104, 7.563], [8.04, 3.655, 7.029], [8.284, 3.895, 14.005], [0.074, 5.109, 9.622], [8.203, 8.351, 9.166], [9.86, 1.13, 8.012], [7.525, 8.677, 14.477], [1.9, 3.9, 11.258], [0.453, 2.668, 9.51], [2.357, 2.89, 5.506], [7.81, 6.983, 9.82], [7.274, 6.052, 11.115], [6.804, 4.389, 6.218], [0.456, 3.826, 10.616], [1.598, 4.3, 7.515], [3.695, 0.71, 11.178], [5.981, 8.136, 6.256], [6.419, 0.615, 11.509], [1.528, 5.65, 5.305], [5.17, 1.043, 10.552], [9.491, 1.085, 6.425], [6.103, 3.749, 9.267], [8.904, 10.156, 5.974], [3.611, 9.394, 7.751], [0.962, 7.053, 5.986], [4.416, 6.306, 14.205], [9.119, 0.62, 12.185], [0.005, 5.348, 13.727], [1.134, 0.284, 9.989], [4.381, 4.816, 12.052], [7.857, 10.309, 11.771], [3.51, 7.594, 10.451], [8.875, 8.168, 7.699], [4.966, 9.235, 8.642], [0.256, 5.11, 8.018], [3.054, 6.305, 9.692], [9.336, 4.601, 12.944], [3.306, 9.262, 6.152], [2.234, 10.349, 11.091], [5.317, 0.196, 9.204], [8.444, 2.309, 6.205], [2.614, 6.625, 23.633], [2.586, 0.126, 19.977], [2.61, 1.376, 23.636], [2.588, 5.437, 20.09], [6.112, 9.065, 23.692], [5.382, 2.276, 17.972], [4.359, 1.415, 21.682], [3.78, 7.441, 12.049], [9.612, 5.254, 22.162], [4.362, 2.668, 23.266], [0.863, 7.917, 23.264], [0.469, 2.246, 16.232], [7.861, 7.918, 23.263], [9.244, 8.027, 19.173], [0.538, 7.116, 19.429], [9.735, 0.326, 20.111], [7.861, 1.418, 21.681], [0.862, 2.667, 23.264], [0.943, 1.374, 19.381], [2.613, 9.065, 23.695], [4.467, 1.215, 15.429], [0.864, 4.139, 21.876], [0.858, 1.416, 21.68], [2.612, 3.816, 23.693], [9.611, 6.622, 23.634], [7.859, 6.667, 21.679], [4.325, 5.178, 18.082], [2.612, 9.378, 17.746], [6.11, 6.624, 23.634], [9.612, 3.813, 23.687], [4.424, 10.436, 17.896], [2.614, 0.004, 22.167], [9.588, 9.952, 17.008], [6.112, 1.375, 23.636], [6.112, 5.254, 22.163], [1.833, 0.898, 17.486], [9.605, 5.62, 20.064], [7.722, 6.85, 19.579], [4.383, 1.132, 19.524], [7.862, 9.39, 21.876], [6.112, 0.004, 22.166], [9.613, 9.062, 23.687], [6.113, 3.816, 23.69], [8.011, 1.094, 19.385], [4.36, 6.665, 21.677], [5.931, 7.687, 19.07], [7.636, 10.434, 17.747], [3.024, 2.614, 19.182], [6.08, 5.276, 20.048], [4.362, 4.138, 21.876], [4.362, 7.916, 23.264], [0.605, 8.814, 17.759], [2.214, 3.447, 16.548], [7.862, 2.668, 23.264], [6.071, 0.659, 16.392], [6.279, 4.138, 18.223], [4.362, 9.388, 21.877], [0.56, 3.279, 18.913], [2.243, 4.348, 18.409], [4.325, 6.62, 19.596], [9.614, 0.003, 22.164], [0.866, 9.39, 21.877], [2.612, 5.253, 22.163], [7.862, 4.14, 21.875], [6.196, 0.409, 20.076], [7.824, 5.616, 18.034], [6.712, 4.186, 16.233], [0.763, 5.801, 17.977], [0.765, 2.448, 14.342], [9.612, 1.371, 23.636], [0.861, 6.664, 21.679], [10.481, 0.394, 15.522], [8.831, 8.989, 15.415], [3.486, 1.966, 16.897], [7.825, 3.035, 18.999], [5.436, 6.98, 16.259], [3.171, 8.561, 16.151], [2.73, 7.833, 19.112], [0.096, 0.821, 13.449], [6.268, 9.5, 15.203], [3.426, 4.601, 10.422], [9.348, 3.612, 16.407], [9.842, 1.277, 17.929], [9.679, 6.458, 15.781], [9.389, 4.292, 18.526], [7.375, 7.111, 14.67], [3.776, 9.587, 13.952], [2.45, 4.272, 13.809]]}, "structure_after_r2SCAN": {"cell_angstrom": [10.5, 10.5, 29.0], "elements": "O O O O Si O O Si O O O Si O O Si O O Si O O O O O O O O O O Si O Si O Si O O Si O Si O O O O Si O Si O O Si O O Si Si Si O O Si O O O O O Si Si O Si Si O Si Si Si O O O O O O O O O O Hf Hf Hf Hf Hf O Hf O O Hf Hf O O O O O O O O Hf O O O Hf Hf O Hf O O Hf Hf O Hf O O Hf O O O O O O Hf O O Hf Hf Hf O O Hf Hf Hf O Hf O O O O O O O O O O Mg O Ba O O Mg O Mg O O Ba Mg O Ba Ba", "tags": "0100001010110000100011001011011001110111011010101010100011111110001101102121212122212111221212222211221212211112222121111221121121112222111112211111111111111111", "positions_angstrom": [[1.927, 1.31, 7.701], [8.139, 9.626, 10.099], [3.949, 4.829, 5.929], [0.362, 1.265, 5.58], [1.901, 1.433, 6.068], [4.692, 8.739, 5.445], [6.176, 6.765, 11.989], [2.369, 4.428, 6.059], [7.61, 1.754, 15.418], [0.579, 6.617, 7.503], [8.557, 5.714, 11.954], [4.74, 6.191, 12.537], [9.398, 4.539, 7.28], [5.057, 4.369, 8.13], [8.849, 8.543, 6.125], [2.846, 0.21, 5.553], [1.698, 10.352, 12.547], [0.757, 1.27, 8.817], [10.086, 7.746, 5.404], [2.122, 8.178, 5.924], [7.65, 9.126, 12.785], [6.608, 4.863, 10.29], [7.41, 8.107, 5.492], [7.438, 3.297, 8.506], [5.275, 2.614, 10.06], [5.612, 6.641, 6.739], [4.953, 8.068, 9.708], [2.621, 8.951, 10.377], [5.364, 5.053, 6.699], [9.825, 3.552, 11.69], [8.042, 3.309, 15.386], [6.166, 9.104, 7.563], [8.04, 3.655, 7.029], [8.332, 3.886, 13.89], [0.06, 5.135, 9.612], [8.197, 8.38, 9.148], [9.86, 1.13, 8.012], [7.648, 8.622, 14.359], [1.891, 3.91, 11.184], [0.464, 2.701, 9.438], [2.357, 2.89, 5.506], [7.812, 7.025, 9.81], [7.292, 6.079, 11.088], [6.804, 4.389, 6.218], [0.44, 3.832, 10.568], [1.598, 4.3, 7.515], [3.701, 0.748, 11.157], [5.981, 8.136, 6.256], [6.42, 0.6, 11.513], [1.528, 5.65, 5.305], [5.188, 1.049, 10.549], [9.491, 1.085, 6.425], [6.115, 3.759, 9.273], [8.904, 10.156, 5.974], [3.611, 9.394, 7.751], [0.962, 7.053, 5.986], [4.417, 6.186, 14.084], [9.144, 0.646, 12.108], [0.076, 5.327, 13.598], [1.126, 0.312, 10.008], [4.384, 4.801, 11.849], [7.888, 10.324, 11.708], [3.483, 7.594, 10.37], [8.875, 8.168, 7.699], [4.966, 9.235, 8.642], [0.256, 5.11, 8.018], [2.978, 6.356, 9.555], [9.37, 4.606, 12.851], [3.306, 9.262, 6.152], [2.26, 10.361, 11.069], [5.316, 0.19, 9.206], [8.444, 2.309, 6.205], [2.84, 6.622, 23.44], [2.802, 0.096, 19.789], [2.836, 1.373, 23.443], [2.794, 5.387, 19.897], [6.338, 9.062, 23.499], [5.586, 2.235, 17.821], [4.585, 1.412, 21.489], [3.733, 7.385, 11.96], [9.838, 5.251, 21.969], [4.588, 2.665, 23.073], [1.089, 7.914, 23.07], [0.585, 2.188, 16.088], [8.087, 7.915, 23.07], [9.392, 7.986, 18.826], [0.744, 7.109, 19.191], [9.95, 0.279, 19.923], [8.087, 1.415, 21.488], [1.088, 2.664, 23.071], [1.152, 1.346, 19.204], [2.839, 9.063, 23.502], [4.612, 1.154, 15.292], [1.09, 4.136, 21.682], [1.084, 1.414, 21.487], [2.838, 3.814, 23.5], [9.837, 6.619, 23.441], [8.085, 6.664, 21.486], [4.505, 5.118, 17.902], [2.82, 9.341, 17.61], [6.336, 6.621, 23.441], [9.838, 3.81, 23.494], [4.629, 10.4, 17.737], [2.84, 0.001, 21.974], [9.746, 9.867, 16.896], [6.338, 1.372, 23.443], [6.338, 5.251, 21.97], [2.001, 0.83, 17.301], [9.814, 5.634, 19.858], [7.913, 6.82, 19.376], [4.6, 1.103, 19.349], [8.088, 9.388, 21.683], [6.338, 0.001, 21.973], [9.839, 9.059, 23.494], [6.339, 3.813, 23.497], [8.221, 1.072, 19.214], [4.586, 6.662, 21.484], [6.116, 7.636, 18.86], [7.813, 10.406, 17.587], [3.202, 2.554, 18.941], [6.281, 5.246, 19.862], [4.588, 4.136, 21.683], [4.588, 7.913, 23.071], [0.835, 8.767, 17.629], [2.336, 3.393, 16.363], [8.088, 2.665, 23.071], [6.21, 0.583, 16.262], [6.457, 4.092, 18.065], [4.588, 9.386, 21.684], [0.737, 3.247, 18.736], [2.426, 4.313, 18.219], [4.523, 6.571, 19.414], [9.84, 0.001, 21.971], [1.092, 9.387, 21.684], [2.838, 5.25, 21.97], [8.088, 4.137, 21.682], [6.412, 0.388, 19.897], [8.008, 5.566, 17.847], [6.829, 4.144, 16.083], [0.991, 5.783, 17.767], [0.773, 2.431, 14.194], [9.838, 1.369, 23.443], [1.087, 6.662, 21.486], [10.604, 0.324, 15.396], [8.95, 8.919, 15.305], [3.628, 1.93, 16.747], [8.013, 3.004, 18.839], [5.564, 6.889, 16.081], [3.393, 8.514, 16.024], [2.933, 7.795, 18.963], [0.129, 0.773, 13.368], [6.387, 9.428, 15.077], [3.35, 4.646, 10.262], [9.458, 3.547, 16.262], [10.015, 1.226, 17.765], [9.732, 6.373, 15.685], [9.559, 4.249, 18.38], [7.493, 7.05, 14.5], [3.895, 9.571, 13.839], [2.496, 4.219, 13.707]]}, "run_times": ["melt and quench of 2 cells with the learned potential PET-MAD, 64 runs (160 atoms): 2,010 to 4,848 s each on 4 vCPUs (AMD EPYC, Intel Xeon).", "r²SCAN relaxation, 128 runs (160 atoms): 110 to 1,041 s each on 16 vCPUs (AMD EPYC, Intel Xeon).", "HSE06 single point, 4 runs (160 atoms): 398 to 559 s each on 16 vCPUs (AMD EPYC)."]}